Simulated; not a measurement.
{"formula": "NiMn2Se4", "space_group": "C2/m", "property": "magnetocrystalline anisotropy and orbital moments", "method": {"name": "r²SCAN with spin–orbit coupling, in the projected form, by second variation, summed by tetrahedra, without the spins' canting", "program": "dft", "known_error": "On 20 ferromagnetic metals in our tests, given their measured structures and orders, it had the measured easy direction for 16 and the anisotropy constant within a factor of two for 10, but another order can reverse its sign. r²SCAN has no unique form for spins that can tilt. On 60 random magnets with small cells, in the DFT code but with smearing, older PAW data and coarser k-meshes, the spin–orbit part in its multicollinear form, which we trust less, differed from the projected form's by a median of 21%, and had the other sign for 6."}, "notes": ["These values belong to the calculated collinear order, which may well not be the real one, and another order would have others.", "In the calculated order, spins are opposed in all of the Mn–Ni pairs at 2.98 Å and in none of the Mn–Mn pairs at 3.48 Å. The real crystal's pattern can be another.", "The anisotropy field is 2K/M, the magnetic hardness is √(K/μ₀M²), and the bound on the energy product is for a coercivity as large as that field.", "The anisotropy is for 0 K, and includes the dipolar energy. We haven't tested the orbital moments against measurements.", "An element's sites are numbered as they come in the structure.", "The remaining notes are on the crystal's structure and ground state.", "Without a U, r²SCAN can turn an insulating sulfide or selenide with moments into a metal, as r²SCAN did GaV₄S₈ in our tests, though most such metals had no gap in HSE06 either.", "r²SCAN can give a metal moments that are too large, or that the real one lacks, and can choose the wrong order."], "caution": "The crystal's structure or ground state is in some doubt; see the notes after the results.", "values": {"anisotropy_constant_MJ_per_m3": 0.25, "anisotropy_energy_meV_per_magnetic_atom": 0.069, "easy_axis": "[104]", "hard_axis": "b", "direction_is_clear_of_the_k_point_error": true, "anisotropy_field_T": 1.2, "magnetic_hardness_parameter": 1.07, "bound_on_the_energy_product_kJ_per_m3": 55, "spin_magnetisation_T": 0.53, "orbital_moments_μB": {"spins along [104]": {"Ni": 0.072, "Mn": 0.024, "Se1": 0.027, "Se2": 0.007}, "spins along [1 0 −0.09]": {"Ni": 0.072, "Mn": 0.022, "Se1": 0.017, "Se2": 0.012}}}, "structure": {"cell": {"a": 12.894, "b": 3.668, "c": 6.366, "beta": 117.73}, "sites": [["Ni", "2a", 0, 0, 0], ["Mn", "4i", 0.2603, 0, 0.2777], ["Se", "4i", 0.1146, 0, 0.4474], ["Se", "4i", 0.3709, 0, 0.0267]], "relaxed_in": "r²SCAN", "starting_structure": "a calculated one from the Alexandria database"}, "ground_state": {"method": "r²SCAN", "program": "dft", "energy_above_hull_meV_per_atom": 33, "magnetic_order": "ferrimagnetic"}, "notes_on_the_results": {"notes": ["Spin–orbit coupling is added to the collinear state by second variation. In r²SCAN the spin moments within atomic spheres are Ni −1.18, Mn 3.83, Se1 −0.19, Se2 −0.15 μB. The magnetic atoms are taken to be those of Ni and Mn.", "The easiest direction is [104]. Spins along [1 0 −0.09] cost 0.069 meV per magnetic atom more, and along b, the hardest, 0.142. The barrier between the first two is K = 0.250 MJ/m³, to within about 0.043 from the k-points and how they are summed.", "In meV per magnetic atom, the energy along [1 0 −0.09] less that along [104] is made of +0.047 from spin–orbit coupling in second variation with smearing, −0.002 from removing the smearing and +0.025 from the dipolar fields between the atoms (without a sample's shape). Half the change in each element's spin–orbit energy is Ni −0.058, Mn −0.017, Se +0.130. That splits what two elements cause together equally between them, and would add up to the first part if second order were exact.", "Orbital moments are means over a site's atoms, projected on orthogonalised (Löwdin) atomic orbitals, in second variation, and positive where parallel to the atom's spin.", "The dipolar part is summed over the spin density of the run without spin–orbit coupling. It leaves out each atom's field on itself, taking an atom to be all the points that lie nearest to it. With touching spheres as the atoms, it would be +0.024 meV per magnetic atom, in place of +0.025.", "In its projected form, r²SCAN sees the spin density only along the direction that is being tested, so a tilt of the spins away from that direction has no exchange field. Symmetry lets the spins cant when they lie along some of these directions. The projected form leaves out the energy of that canting, which can exceed the whole anisotropy, and reverse its sign.", "The finest k-mesh has 8,100 points. The directions' energies are summed on it by tetrahedra, which have no smearing but converge more slowly with the k-mesh. The density, the spin and orbital moments and the elements' shares have a Gaussian smearing of 0.1 eV. The PAW data and the cutoff, of 528 eV, are the defaults of the DFT code.", "The remaining notes are on the crystal's structure and ground state.", "Another structure of this formula, one from Alexandria in space group Fd-3m, lies 18 meV per atom below the crystal."]}, "run_times": {"this_property": ["r²SCAN single point (7 atoms, 300 k-points, spin-polarised): 40 s on 4 vCPUs (Intel Xeon).", "NumPy and SciPy, dipolar sum over the spin density: 6 s on 4 vCPUs (Intel Xeon).", "r²SCAN single point with force-theorem magnetic anisotropy, continued from the converged state, 2 runs (7 atoms, 300 k-points, spin-polarised): 5.3 min (2,400-point k-mesh for the non-self-consistent bands) and 12 min (8,100-point k-mesh for the non-self-consistent bands) on 4 vCPUs (Intel Xeon).", "Together these used 71 vCPU-minutes."]}}